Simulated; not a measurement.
{"formula": "C16H26Cl2CoN2O2", "space_group": "P-1", "property": "electric field gradients and quadrupole couplings", "method": {"name": "r²SCAN+rVV10", "program": "dft", "known_error": "In our tests on 74 crystals, none a known magnet or with a U, 83 quadrupole couplings lay typically 10% from the measured ones, but small ones can be far off, and in four salts with nearly degenerate d orbitals Fe's Mössbauer splittings were mostly 1.6 to 3 times too large."}, "notes": ["The gradients are for atoms at rest. Vzz is the tensor's principal value of largest size. A coupling is the size of eQVzz/h, for the isotope's tabulated quadrupole moment Q (Stone, IAEA, INDC(NDS)-0833, 2021). A site's number counts its element's sites in the structure's order.", "The gradients are those of the magnetic state, whose order, uneven filling of the orbitals or slight distortion can give a site a gradient or an asymmetry that the structure's symmetry forbids. Where it makes a site's atoms differ, the largest is given. An NQR line leaves out the hyperfine field of that order, which would split it.", "Our tests had no ²H, and no ¹⁴N in a molecule. Where water or a CH₃, NH₃ or NH₄ group turns, a measured coupling is an average, and can be far smaller.", "The remaining notes are on the crystal's structure and ground state.", "Without a U, the gap in r²SCAN+rVV10 of a compound with moments on an open d shell can be several times too narrow.", "r²SCAN+rVV10 can choose the wrong magnetic order, or give one to a crystal that really has none."], "caution": "The crystal's structure or ground state is in some doubt; see the notes after the results.", "structure": {"cell": {"a": 5.732, "b": 6.688, "c": 12.047, "alpha": 87.43, "beta": 82.89, "gamma": 72.53}, "sites": [["N", "2i", 0.2278, 0.7437, 0.0906], ["H", "2i", 0.0214, 0.7562, 0.5311], ["H", "2i", 0.1177, 0.3894, 0.7938], ["H", "2i", 0.0965, 0.7644, 0.7665], ["H", "2i", 0.2033, 0.6139, 0.0581], ["H", "2i", 0.2169, 0.385, 0.587], ["H", "2i", 0.3596, 0.8887, 0.4414], ["H", "2i", 0.3478, 0.5872, 0.825], ["H", "2i", 0.4037, 0.747, 0.0657], ["H", "2i", 0.3605, 0.2603, 0.3004], ["H", "2i", 0.3825, 0.9075, 0.6385], ["H", "2i", 0.4335, 0.8757, 0.8881], ["H", "2i", 0.4623, 0.8775, 0.2359], ["H", "2i", 0.4656, 0.6313, 0.6223], ["Co", "1a", 0, 0, 0], ["C", "2i", 0.0134, 0.3311, 0.741], ["C", "2i", 0.0658, 0.7513, 0.441], ["C", "2i", 0.068, 0.3273, 0.6255], ["C", "2i", 0.1779, 0.7426, 0.209], ["C", "2i", 0.2553, 0.826, 0.3905], ["C", "2i", 0.3128, 0.8212, 0.275], ["C", "2i", 0.2846, 0.7409, 0.7844], ["C", "2i", 0.4535, 0.7567, 0.6799], ["O", "2i", 0.2693, 0.9012, 0.8635], ["Cl", "2i", 0.2311, 0.237, 0.0441]], "relaxed_in": "r²SCAN+rVV10", "starting_structure": "a measured one from the Crystallography Open Database"}, "values": {"sites": {"N": {"Vzz_1e21_V_per_m2": -6.12, "asymmetry": 0.41, "isotope": "14N", "quadrupole_coupling_size_MHz": 3.02, "highest_NQR_line_MHz": 2.58}, "H1": {"Vzz_1e21_V_per_m2": 2.91, "asymmetry": 0.06, "isotope": "2H", "quadrupole_coupling_size_MHz": 0.201, "highest_NQR_line_MHz": 0.154}, "H2": {"Vzz_1e21_V_per_m2": 2.89, "asymmetry": 0.08, "isotope": "2H", "quadrupole_coupling_size_MHz": 0.2, "highest_NQR_line_MHz": 0.154}, "H3": {"Vzz_1e21_V_per_m2": 2.71, "asymmetry": 0.08, "isotope": "2H", "quadrupole_coupling_size_MHz": 0.187, "highest_NQR_line_MHz": 0.144}, "H4": {"Vzz_1e21_V_per_m2": 3.26, "asymmetry": 0.13, "isotope": "2H", "quadrupole_coupling_size_MHz": 0.225, "highest_NQR_line_MHz": 0.176}, "H5": {"Vzz_1e21_V_per_m2": 2.89, "asymmetry": 0.06, "isotope": "2H", "quadrupole_coupling_size_MHz": 0.2, "highest_NQR_line_MHz": 0.152}, "H6": {"Vzz_1e21_V_per_m2": 2.91, "asymmetry": 0.06, "isotope": "2H", "quadrupole_coupling_size_MHz": 0.201, "highest_NQR_line_MHz": 0.154}, "H7": {"Vzz_1e21_V_per_m2": 2.66, "asymmetry": 0.08, "isotope": "2H", "quadrupole_coupling_size_MHz": 0.184, "highest_NQR_line_MHz": 0.142}, "H8": {"Vzz_1e21_V_per_m2": 3.21, "asymmetry": 0.12, "isotope": "2H", "quadrupole_coupling_size_MHz": 0.222, "highest_NQR_line_MHz": 0.173}, "H9": {"Vzz_1e21_V_per_m2": 2.78, "asymmetry": 0.03, "isotope": "2H", "quadrupole_coupling_size_MHz": 0.192, "highest_NQR_line_MHz": 0.145}, "H10": {"Vzz_1e21_V_per_m2": 2.79, "asymmetry": 0.02, "isotope": "2H", "quadrupole_coupling_size_MHz": 0.193, "highest_NQR_line_MHz": 0.146}, "H11": {"Vzz_1e21_V_per_m2": 3.27, "asymmetry": 0.14, "isotope": "2H", "quadrupole_coupling_size_MHz": 0.226, "highest_NQR_line_MHz": 0.178}, "H12": {"Vzz_1e21_V_per_m2": 2.83, "asymmetry": 0.08, "isotope": "2H", "quadrupole_coupling_size_MHz": 0.196, "highest_NQR_line_MHz": 0.151}, "H13": {"Vzz_1e21_V_per_m2": 2.8, "asymmetry": 0.03, "isotope": "2H", "quadrupole_coupling_size_MHz": 0.193, "highest_NQR_line_MHz": 0.147}, "Co": {"Vzz_1e21_V_per_m2": 10.7, "asymmetry": 0.4, "isotope": "59Co", "quadrupole_coupling_size_MHz": 108, "highest_NQR_line_MHz": 22.9}, "C1": {"Vzz_1e21_V_per_m2": 2.34, "asymmetry": 0.22}, "C2": {"Vzz_1e21_V_per_m2": 2.55, "asymmetry": 0.14}, "C3": {"Vzz_1e21_V_per_m2": 2.95, "asymmetry": 0.14}, "C4": {"Vzz_1e21_V_per_m2": -3.0, "asymmetry": 0.39}, "C5": {"Vzz_1e21_V_per_m2": 2.95, "asymmetry": 0.15}, "C6": {"Vzz_1e21_V_per_m2": 2.28, "asymmetry": 0.21}, "C7": {"Vzz_1e21_V_per_m2": 4.48, "asymmetry": 0.18}, "C8": {"Vzz_1e21_V_per_m2": 0.54, "asymmetry": 0.26}, "O": {"Vzz_1e21_V_per_m2": -15.9, "asymmetry": 0.78, "isotope": "17O", "quadrupole_coupling_size_MHz": 9.85, "highest_NQR_line_MHz": 2.7}, "Cl": {"Vzz_1e21_V_per_m2": 6.6, "asymmetry": 0.31, "Vzz_axis": "at 55° to the line to its nearest atom, an H", "isotope": "35Cl", "quadrupole_coupling_size_MHz": 13.0, "highest_NQR_line_MHz": 6.63}}}, "ground_state": {"method": "r²SCAN+rVV10", "program": "dft", "energy_above_hull_meV_per_atom": 126, "magnetic_order": "ferromagnetic", "kind_of_order_is_decided_in_this_method": false}, "notes_on_the_results": {"notes": ["By Löwdin's projections, Cl's p orbital along the axis of Vzz holds 1.82 electrons, and the two across it 1.92 each on average. These counts move charge from anions to cations, so they compare only between sites with like neighbours, and to about 0.03 electron. In our tests an imbalance of under 0.2 electron followed the gradient poorly.", "The remaining notes are on the crystal's structure and ground state.", "Its volume ends 5% smaller than in the measured structure from which it began. The calculation leaves out thermal and zero-point expansion.", "The magnetic order is undecided, since the lowest states are too close to rank with confidence.", "The gap depends on the order: in r²SCAN+rVV10 and on the same k-points, another state, with opposed spins and no net moment, has a gap that is 0.10 eV wider."]}, "run_times": {"this_property": ["r²SCAN+rVV10 single point with electric field gradients (49 atoms, 120 k-points, spin-polarised): 2.5 min on 16 vCPUs (Intel Xeon).", "r²SCAN+rVV10 single point (49 atoms, 120 k-points, spin-polarised): 1.9 min on 16 vCPUs (AMD EPYC).", "Together these used 70 vCPU-minutes."]}}